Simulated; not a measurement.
{"series": "Loss of H from ScHZ2 as a radical, in the gas", "what_changes": "the ligand Z, which stays", "about": "These values are gathered from the members' own records, and the series may have further members that aren't given here. A pair of members is compared in the methods that have both. The methods disagree on it if two put it in opposite orders, each by more than any stated margin, and it's otherwise too close to tell if one is within that margin. Signs are counted likewise. A percentage is null where the mean size is within the margin. Agreement between methods doesn't show that they're right.", "quantities": [{"quantity": "the reaction's enthalpy at 298 K, in kJ/mol", "methods_and_checks": ["Single points, in Gaussian bases, on PBE0-D3(BJ) structures, with shared vibrational and spin–orbit terms. CCSD(T) is in a triple-zeta basis, with MP2's correction to quadruple zeta. A member may never have been made. The check that follows covers only the members that are marked as within it. On 30 measured transition metals' bond enthalpies (nearly all to F, Cl or methyl, and none of them to Zr or Hf), ωB97M-V is off by a mean of 18 kJ/mol (4.8%), and passes the marks that were set beforehand."], "members": [{"member": "ScCp2H (Z = Cp)", "ωB97M-V": 283.1, "PBE0-D3(BJ)": 270.0, "r²SCAN-D4": 279.2, "ωB97M(2)": 291.6, "CCSD(T)": 296.5}, {"member": "ScH3 (Z = H)", "ωB97M-V": 293.5, "PBE0-D3(BJ)": 279.0, "r²SCAN-D4": 284.9, "ωB97M(2)": 291.4, "CCSD(T)": 308.9}, {"member": "ScHCl2 (Z = Cl)", "ωB97M-V": 287.1, "PBE0-D3(BJ)": 275.8, "r²SCAN-D4": 282.8, "ωB97M(2)": 286.0, "CCSD(T)": 296.4}], "agreement": {"margin": 4.0, "all methods": {"on_each_member's_sign": {"agree": 3, "disagree": 0}, "on_each_pair's_order": {"agree": 0, "disagree": 1, "too_close_to_tell": 2}}, "PBE0-D3(BJ) against ωB97M-V": {"on_each_member's_sign": {"agree": 3, "disagree": 0}, "on_each_pair's_order": {"agree": 1, "disagree": 0, "too_close_to_tell": 2}, "mean_difference": -13.0, "mean_absolute_difference_as_percent_of_the_mean_size": 4.5, "mean_absolute_difference_in_changes_between_members_as_percent_of_their_mean_size": 30.8}, "r²SCAN-D4 against ωB97M-V": {"on_each_member's_sign": {"agree": 3, "disagree": 0}, "on_each_pair's_order": {"agree": 1, "disagree": 0, "too_close_to_tell": 2}, "mean_difference": -5.6, "mean_absolute_difference_as_percent_of_the_mean_size": 1.9, "mean_absolute_difference_in_changes_between_members_as_percent_of_their_mean_size": 45.2}, "ωB97M(2) against ωB97M-V": {"on_each_member's_sign": {"agree": 3, "disagree": 0}, "on_each_pair's_order": {"agree": 1, "disagree": 0, "too_close_to_tell": 2}, "mean_difference": 1.77, "mean_absolute_difference_as_percent_of_the_mean_size": 1.4, "mean_absolute_difference_in_changes_between_members_as_percent_of_their_mean_size": 101.9}, "CCSD(T) against ωB97M-V": {"on_each_member's_sign": {"agree": 3, "disagree": 0}, "on_each_pair's_order": {"agree": 2, "disagree": 0, "too_close_to_tell": 1}, "mean_difference": 12.7, "mean_absolute_difference_as_percent_of_the_mean_size": 4.4, "mean_absolute_difference_in_changes_between_members_as_percent_of_their_mean_size": 58.7}}}, {"quantity": "the length of the bond that breaks, in Å", "methods_and_checks": ["Relaxed in PBE0-D3(BJ), in the DFT code. On 33 measured gas-phase bond lengths, PBE0-D3(BJ) is off by a mean of 0.009 Å (0.5%), and passes the marks that were set beforehand."], "members": [{"member": "ScCp2H (Z = Cp)", "PBE0-D3(BJ)": 1.828}, {"member": "ScH3 (Z = H)", "PBE0-D3(BJ)": 1.818}, {"member": "ScHCl2 (Z = Cl)", "PBE0-D3(BJ)": 1.794}]}]}